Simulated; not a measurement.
{"series": "Crystals of M(NEt2)5 (NEt2 is CC[N-]CC)", "what_changes": "the metal M, or the crystal's form", "about": "These values are gathered from the members' own records, and the series may have further members that aren't given here. A pair of members is compared in the methods that have both. The methods disagree on it if two put it in opposite orders, each by more than any stated margin, and it's otherwise too close to tell if one is within that margin. Signs are counted likewise. A percentage is null where the mean size is within the margin. Agreement between methods doesn't show that they're right.", "quantities": [{"quantity": "the static energy of sublimation, in kJ/mol", "methods_and_checks": ["Plane-wave PAW DFT in VASP 6.6.1, at 520 eV, without spin–orbit coupling. rev-vdW-DF2 relaxed the crystal, with its cell and in its starting symmetry unless a mode at Γ proved clearly unstable, and the free molecule. r²SCAN-D4, r²SCAN+rVV10 and, in all but the dearest crystals, PBE0-D4 are single points on those structures. The compound is taken to stay this crystal and to evaporate whole: melting, other crystal forms, the loss of a ligand and decomposition weren't calculated, so a value doesn't show that it can be sublimed. In a check against measurements, rev-vdW-DF2 met our marks for enthalpies and temperatures, but missed our mark for changes between like compounds. They're mostly halides, carbonyls, cyclopentadienyls and β-diketonates, with no amide or alkoxide. Some vibrations, single points and gases' shapes were redone after its first scores. On 69 measured crystals the enthalpy's mean error was 13% in rev-vdW-DF2, 13% in r²SCAN-D4, 19% in r²SCAN+rVV10 and 11% in PBE0-D4, with biases of +8%, +3%, +17% and +3%. Part of that is the measurements', as two of one compound differ by 13% on average, in the 39 that have several. In rev-vdW-DF2 the change between 92 like pairs was off by 14 kJ/mol (81% of its mean size), with the right sign in 40 of the 53 changes of 10 kJ/mol or more. On 29, the kelvins at which a measured pressure is reached were off by 8%, 12%, 8% and 12%, in that order of methods, and the pressures by a mean 1.0, 1.6, 1.0 and 1.7 powers of ten. For the 16 metal-organics, hypothetical packings included, log10 of the calculated pressure over the measured one averaged +1.2, +1.9, +0.1 and +2.4, and 9 M(acac)3's entropies of sublimation were 12 to 20% too high, which r²SCAN+rVV10's high enthalpies offset. Hypothetical packings were off by 24% in 25 enthalpies and 15% in 6 temperatures, in rev-vdW-DF2. The worst temperature, ZrBr4's, was off by -44%."], "members": [{"member": "Nb(NEt2)5 in P1, COD 4315433", "rev-vdW-DF2": 139.8, "r²SCAN-D4": 120.9, "r²SCAN+rVV10": 145.3, "PBE0-D4": 108.9}, {"member": "Ta(NEt2)5 in P1, hypothetical, packed as its analogue in COD 4315433", "rev-vdW-DF2": 139.9, "r²SCAN-D4": 120.1, "r²SCAN+rVV10": 145.1, "PBE0-D4": 108.3}], "agreement": {"margin": 2.0, "all methods": {"on_each_member's_sign": {"agree": 2, "disagree": 0}, "on_each_pair's_order": {"agree": 0, "disagree": 0, "too_close_to_tell": 1}}, "r²SCAN-D4 against rev-vdW-DF2": {"on_each_member's_sign": {"agree": 2, "disagree": 0}, "on_each_pair's_order": {"agree": 0, "disagree": 0, "too_close_to_tell": 1}, "mean_difference": -19.4, "mean_absolute_difference_as_percent_of_the_mean_size": 13.8, "mean_absolute_difference_in_changes_between_members_as_percent_of_their_mean_size": null}, "r²SCAN+rVV10 against rev-vdW-DF2": {"on_each_member's_sign": {"agree": 2, "disagree": 0}, "on_each_pair's_order": {"agree": 0, "disagree": 0, "too_close_to_tell": 1}, "mean_difference": 5.35, "mean_absolute_difference_as_percent_of_the_mean_size": 3.8, "mean_absolute_difference_in_changes_between_members_as_percent_of_their_mean_size": null}, "PBE0-D4 against rev-vdW-DF2": {"on_each_member's_sign": {"agree": 2, "disagree": 0}, "on_each_pair's_order": {"agree": 0, "disagree": 0, "too_close_to_tell": 1}, "mean_difference": -31.3, "mean_absolute_difference_as_percent_of_the_mean_size": 22.3, "mean_absolute_difference_in_changes_between_members_as_percent_of_their_mean_size": null}}}]}